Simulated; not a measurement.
{"formula": "Rb2SnSi3O9", "space_group": "P6_3/m", "property": "band gap", "method": {"name": "HSE06, without phonons or spin–orbit coupling, but for the values that name the coupling", "program": "dft"}, "notes": ["The change that spin–orbit coupling makes to the gap is from HSE06 made self-consistent with it."], "structure": {"cell": {"a": 7.002, "c": 10.079}, "sites": [["Rb", "4f", "1/3", "2/3", 0.0595], ["Sn", "2b", 0, 0, 0], ["Si", "6h", 0.3834, 0.1369, 0.25], ["O", "6h", 0.4959, 0.4073, 0.25], ["O", "12i", 0.0322, 0.7769, 0.6141]], "relaxed_in": "r²SCAN", "starting_structure": "a measured one from the Crystallography Open Database"}, "values": {"band_gap_eV": 5.94, "gap_type": "indirect", "valence_top_at": "M", "conduction_bottom_at": "Γ", "least_direct_gap_eV": 6.28, "least_direct_gap_at": "Γ", "band_gap_with_spin_orbit_eV": 5.94, "least_direct_gap_with_spin_orbit_eV": 6.28}, "ground_state": {"method": "r²SCAN", "program": "dft", "energy_above_hull_meV_per_atom": 0, "band_gap_eV": 4.86, "band_gap_with_spin_orbit_eV": 4.86, "magnetic_order": "none"}, "notes_on_the_results": {"on_the_method": {"known_error": "In our tests on crystals other than halides to which it gave 4 to 6 eV, HSE06 missed 14 measured band gaps by 0.4 eV on average, nearly always too narrow, and 28 edges of absorption by as much, either way."}}, "run_times": {"this_property": ["HSE06 single point with band energies, 2 runs (30 atoms, 18 k-points): 27 s (bands at 2 k-points) and 27 s (bands at 1 k-point) on 16 vCPUs (AMD EPYC).", "HSE06+SOC single point with band energies (30 atoms, 18 k-points, bands at 1 k-point): 2.1 min on 32 vCPUs (AMD EPYC).", "Together these used 81 vCPU-minutes."]}}